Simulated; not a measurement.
{"formula": "Y2Hf2O5Se2", "space_group": "I4/mmm", "property": "point defect", "of": {"defect": "O on Se's site"}, "method": {"name": "r²SCAN supercell at one k-point, searched from several starting structures in PBEsol, corrected for its size, and set against HSE06's band edges", "program": "VASP 6.6.1, with our DFT code for the band edges and the permittivity, and pydefect 0.10.1 for the correction"}, "notes": ["Charges from +2 to −2 were calculated, in a supercell of 99 atoms whose images lie 11.8 Å apart. There, at one mean-value k-point, away from Γ, VASP relaxed 17 defect structures with PBEsol, and then, with r²SCAN, the best at each charge that the defect held. A relaxation stops, often at its first step in the second functional, once it is predicted to gain under 4 meV more in the first or 8 meV in the second, and that gain is counted. One that runs out of steps may have up to 50 meV left. The size correction (after Kumagai and Oba) uses a static permittivity of 13.2 to 16.7 by axis.", "O₂ is taken as no richer than at 1000 K and 1 bar, and all else is at 0 K.", "An electron that might trap itself beside it wasn't sought. Only the nearest neighbours are listed, so longer bonds may be left out. HSE06 often makes so wide a gap too narrow, by a few tenths of an eV or, in the widest, by over 2 eV, so levels may lie further from one edge or both than is given, and one just inside the true gap may be missed. The edges' error also passes into the formation energies of charged states, and of those with a shallow or localised carrier.", "The remaining notes are on the crystal's structure and ground state.", "The gap in r²SCAN is typically 20 to 30% too narrow, by our tests.", "With spin–orbit coupling a gap in r²SCAN is usually too narrow, so it needn't be nearer the real one than the gap without."], "caution": "Some of these results are doubtful; see the notes after them.", "values": {"host_band_gap_eV": 3.1, "stable_charges": [0], "transition_levels": [], "formation_energy_with_fermi_level_at_valence_band_top_eV": {"0": 1.71}, "formation_energy_with_fermi_level_in_mid_gap_eV": 1.71, "growth_for_these_energies": {"favours_the_defect": "most", "chemical_potentials_from_elements_at_0_K_eV": {"O": -3.06, "Se": 0.0}, "in_equilibrium_with": ["the phases into which the crystal would decompose, in its place", "solid Y₂Se₃ from the Materials Project", "solid Y₂O₂Se from the Materials Project"]}}, "structure": {"cell": {"a": 3.944, "c": 24.362}, "sites": [["Y", "4e", 0, 0, 0.3343], ["Hf", "4e", 0, 0, 0.0796], ["O", "2a", 0, 0, 0], ["O", "8g", 0, 0.5, 0.1031], ["Se", "4e", 0, 0, 0.2065]], "relaxed_in": "r²SCAN", "starting_structure": "a calculated one, made by putting other elements into a structure from the Materials Project or the Crystallography Open Database and relaxing it with the learned potential PET-OMat"}, "ground_state": {"method": "r²SCAN", "program": "our DFT code", "energy_above_hull_meV_per_atom": 35, "magnetic_order": "none"}, "notes_on_the_results": {"notes": ["Aligned by the mean electrostatic potential, HSE06's valence-band top lies 0.28 eV below r²SCAN's, and its conduction-band bottom 0.23 eV above r²SCAN's, whose gap is 2.60 eV with the supercell's settings. These values leave out spin–orbit coupling, which narrows the ground state's gap by 0.14 eV. Unless it is said below, a deep level stays put while those edges move, so its depth changes by that edge's shift.", "The defect is neutral at every Fermi level, with no level in the gap.", "At a charge of 0, it has 1 Hf at 2.27 Å, 3 Y at 2.28 to 3.16 Å and 4 O at 2.53 to 2.91 Å, where Se had 5 Y at 2.96 to 3.12 Å, 1 Hf at 3.09 Å, 4 O at 3.20 Å and 4 Se at 3.50 Å (of which 2 Y are now 3.16 to 4.10 Å away and 4 Se are now 3.76 to 4.16 Å away), and lies 0.9 Å off the site.", "These energies put the crystal 35 meV per atom above its competing phases of other formulas, so it is taken as level with them, which narrows the chemical potentials' range or fixes them."], "on_the_method": {"known_error": "This sort of defect wasn't checked systematically, but donors' levels deeper than 0.1 eV were 0.4 eV from measured ones on average, and anion vacancies' 0.6 eV; formation energies were 0.5 eV off for Schottky and Frenkel pairs, nearly all in halides, and a like calculation of neutral oxygen vacancies was 0.8 eV off."}}, "run_times": {"this_property": ["Our DFT code, HSE06 single point (11 atoms, 49 k-points): 27 s on 16 vCPUs (AMD EPYC).", "Our DFT code, r²SCAN single point with band energies (11 atoms, 144 k-points, bands at 4 k-points): 10 s on 4 vCPUs (AMD EPYC).", "Our DFT code, r²SCAN DFPT Γ-point phonons, permittivity and Born charges with their ground state (11 atoms, 100 k-points, further k-points of its own for the field's response): 35 s on 16 vCPUs (AMD EPYC).", "pydefect, finite-size charge corrections, 17 runs: 2 to 8 s each on 4 vCPUs, summing to 47 s.", "Its runs, timed or not, include those on the perfect crystal, and any on an element, but not those behind its hull of competing phases."]}}